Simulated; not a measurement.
{"formula": "FePd12Sn3", "space_group": "P4/mmm", "property": "magnetic ground state among collinear orders", "method": {"name": "r²SCAN", "program": "dft", "known_error": "On metals of V to Ni other than oxides and halides in our tests, it told rightly whether a magnet has a net moment or is an antiferromagnet in 82 of 96, made strong magnets' net moments 14% too large on average, and gave moments to 13 of 22 that have no magnetic order. Its competing phases and elements may have used any of our builds. Put on one zero, their energies agreed within 0.13 meV per atom in nine of ten, but about one magnetic run in fifty ended in another state."}, "notes": ["The moments are spins alone, and a site's is that within a sphere whose radius is about 0.4 of its atom's shortest bond.", "A label such as Pd1 counts that element's sites, in the structure's order.", "The values with spin–orbit coupling rest on a further run, with no atom moved and the spins started along c. All the others leave it out.", "Moments that are too large can reverse the polarisation's sign, as they do in iron.", "r²SCAN puts the magnetic metals Cr, Fe and Co too low in energy beside many of their compounds, so one that has been made can seem unstable, most of all where that element is among its competing phases.", "In our tests r²SCAN made most magnetic metals' net moments too large, a few by over half. A weak moment can be several times too large, and even a large one may not be real."], "caution": "Some of these results are doubtful; see the notes after them.", "structure": {"cell": {"a": 3.976, "c": 15.81}, "sites": [["Fe", "1a", 0, 0, 0], ["Pd", "1c", 0.5, 0.5, 0], ["Pd", "1d", 0.5, 0.5, 0.5], ["Pd", "2h", 0.5, 0.5, 0.2457], ["Pd", "4i", 0, 0.5, 0.1173], ["Pd", "4i", 0, 0.5, 0.3725], ["Sn", "1b", 0, 0, 0.5], ["Sn", "2g", 0, 0, 0.2443]], "relaxed_in": "r²SCAN", "starting_structure": "a calculated one from the Alexandria database"}, "values": {"magnetic_order": "ferromagnetic", "kind_of_order_is_decided_in_this_method": false, "net_moment_μB_per_formula_unit": 4.77, "magnetisation_T": 0.22, "site_moments_μB": {"Fe": 3.64, "Pd1": 0.28, "Pd3": 0.06, "Pd4": 0.2}, "spin_polarisation_at_fermi_level_percent": -27, "with_spin_orbit": {"sizes_of_spin_moments_μB": {"Fe": 3.63, "Pd": {"from": 0.02, "to": 0.28}}, "net_spin_moment_μB_per_formula_unit": 4.79}, "without_it_on_the_same_k_points": {"sizes_of_spin_moments_μB": {"Fe": 3.64, "Pd": {"from": 0.02, "to": 0.28}}, "net_spin_moment_μB_per_formula_unit": 4.81}, "list_of_orders": [{"order": "parallel spins", "energy_meV_per_magnetic_atom": 0}, {"order": "spins opposed in none of the Fe–Fe pairs at 3.98 Å and all at 15.81 Å", "energy_meV_per_magnetic_atom": 6.3}, {"order": "spins opposed in half of the Fe–Fe pairs at 3.98 Å and none at 15.81 Å", "energy_meV_per_magnetic_atom": 18.5}, {"order": "spins opposed in half of the Fe–Fe pairs at 3.98 Å and all at 15.81 Å", "energy_meV_per_magnetic_atom": 18.7}, {"order": "spins opposed in all of the Fe–Fe pairs at 3.98 Å and none at 15.81 Å", "energy_meV_per_magnetic_atom": 54}]}, "ground_state": {"method": "r²SCAN", "program": "dft", "energy_above_hull_meV_per_atom": 14}, "notes_on_the_results": {"notes": ["By their coarse meshes of k-points, the list's energies can be several meV off.", "The polarisation is averaged over about 0.1 eV, and is negative since it favours the minority spin.", "The magnetic order is undecided, since the lowest states are too close to rank with confidence. One of them has opposed spins and no net moment, and the values are for another.", "This is the lowest state found from eight collinear starts. The list's distances and energies, per Fe, are from rougher runs with fewer k-points, on the structure relaxed from parallel spins. With the full k-points, and relaxed only where that promised a gain, the best other state lies 2.7 meV per Fe higher. The list leaves out further states, from +29 up."]}}